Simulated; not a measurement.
{"formula": "Sc6C2O", "space_group": "C2/m", "property": "orbital make-up of the electronic states", "method": {"name": "r²SCAN, with Löwdin's projections of the states", "program": "our DFT code", "known_error": "In our tests on 61 crystals, our DFT code and VASP agreed within 0.05 eV on a centre and 1 point on a share nine times in ten, but another choice of orbitals often changes a share by 10 to 60% of itself, and typically moves a centre by 0.1 eV, or by 0.3 for an early metal's d and 0.7 for a metal's p."}, "notes": ["Our DFT code projects the states on free atoms' orbitals, made orthogonal by Löwdin's method, and our own script averages over energy, so counts and shares are approximate.", "A shell's centre is the mean energy of the middle 80% of its filled states, over all its element's atoms, and its marks are the means around their 10% and 90% points. Its count includes its share of the bonds, so a formally empty shell has one too.", "What a shell has below the lowest energy that is counted, as in the 2s bands of N, O and F, is left out, so its count can be short.", "Energies are from the Fermi level, and states are counted down to −12 eV. A shell may have gaps between its marks, so its centre is a mean and needn't be a level. Weight in a distant band can pull a mark far out, and the centre too.", "Densities of states are of both spins, and are converged to about 5%, except beside narrow peaks and in dips. Those at the Fermi level are averaged over about 0.1 eV, so beside a steep edge they take in its tail.", "The rest of the states lies in shells that aren't named, such as most elements' outer s, or in no orbital, as between the atoms. Most metals' empty p shells aren't projected on, so their neighbours' counts and shares take in part of that weight.", "The d shell of Sc is wide enough to take in part of the neighbours' states, so its weight in the filled states and at the Fermi level can be too high."], "structure": {"cell": {"a": 14.289, "b": 3.294, "c": 6.611, "beta": 103.9}, "sites": [["Sc", "4i", 0.1622, 0, 0.0948], ["Sc", "4i", 0.1698, 0, 0.5695], ["Sc", "4i", 0.4956, 0, 0.7598], ["C", "4i", 0.3366, 0, 0.6734], ["O", "2a", 0, 0, 0]], "relaxed_in": "r²SCAN", "starting_structure": "a calculated one from the Alexandria database"}, "values": {"filled_shells": {"Sc 3d": {"electrons_per_atom": 1.7, "centre_eV": -1.95, "lower_mark_eV": -6.6, "upper_mark_eV": -0.3}, "C 2p": {"electrons_per_atom": 3.5, "centre_eV": -2.66, "lower_mark_eV": -3.7, "upper_mark_eV": -1.5}, "O 2p": {"electrons_per_atom": 5.0, "centre_eV": -6.42, "lower_mark_eV": -6.8, "upper_mark_eV": -5.7}}, "states_at_the_fermi_level_per_eV_per_atom": 0.55, "mean_states_per_eV_per_atom_in_ranges_from_the_fermi_level": {"−1.5 to 0 eV": 0.54, "−0.3 to 0 eV": 0.48, "0 to 0.3 eV": 0.69, "0 to 1.5 eV": 0.73}, "shares_at_the_fermi_level_percent": {"Sc 3d": 91, "C 2p": 2, "the rest": 6}, "states_at_the_fermi_level_per_eV_per_atom_of_its_element": {"Sc 3d": 0.75, "C 2p": 0.049, "O 2p": 0.018}}, "ground_state": {"method": "r²SCAN", "program": "our DFT code", "energy_above_hull_meV_per_atom": 29, "magnetic_order": "none"}, "notes_on_the_results": {"notes": ["Within 1.5 eV of the Fermi level the density of states, per eV and atom and averaged over about 0.1 eV, is highest (1.20) at +0.85 eV. It stays above half of that from +0.58 to +1.18 eV. Within 1.5 eV of the Fermi level it is lowest (0.27) at the lower end of that range."]}, "run_times": {"this_property": ["Our DFT code, r²SCAN single point with density of states (9 atoms, 726 k-points, 4,000-point k-mesh for the density of states): 40 s on 16 vCPUs (AMD EPYC)."]}}